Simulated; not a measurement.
{"formula": "YCu2Ge2", "space_group": "P4/nmm", "property": "orbital make-up of the electronic states", "method": {"name": "r²SCAN, with Löwdin's projections of the states", "program": "our DFT code", "known_error": "In our tests on 61 crystals, our DFT code and VASP agreed within 0.05 eV on a centre and 1 point on a share nine times in ten, but another choice of orbitals often changes a share by 10 to 60% of itself, and typically moves a centre by 0.1 eV, or by 0.3 for an early metal's d and 0.7 for a metal's p."}, "notes": ["Our DFT code projects the states on free atoms' orbitals, made orthogonal by Löwdin's method, and our own script averages over energy, so counts and shares are approximate.", "A shell's centre is the mean energy of the middle 80% of its filled states, over all its element's atoms, and its marks are the means around their 10% and 90% points. Its count includes its share of the bonds, so a formally empty shell has one too.", "Energies are from the Fermi level, and states are counted down to −12 eV, or −17 for Y 4d, Ge 4s and Ge 4p. A shell may have gaps between its marks, so its centre is a mean and needn't be a level. Weight in a distant band can pull a mark far out, and the centre too.", "Densities of states are of both spins, and are converged to about 5%, except beside narrow peaks and in dips. Those at the Fermi level are averaged over about 0.1 eV, so beside a steep edge they take in its tail.", "The rest of the states lies in shells that aren't named, such as most elements' outer s, or in no orbital, as between the atoms. Most metals' empty p shells aren't projected on, so their neighbours' counts and shares take in part of that weight.", "The d shell of Y is wide enough to take in part of the neighbours' states, so its weight in the filled states and at the Fermi level can be too high."], "caution": "The crystal's structure or ground state is in some doubt; see the notes after the results.", "structure": {"origin_choice": 2, "cell": {"a": 4.085, "c": 10.056}, "sites": [["Y", "2c", 0.25, 0.25, 0.2445], ["Cu", "2a", 0.75, 0.25, 0], ["Cu", "2c", 0.25, 0.25, 0.6342], ["Ge", "2b", 0.75, 0.25, 0.5], ["Ge", "2c", 0.25, 0.25, 0.8676]], "relaxed_in": "r²SCAN", "starting_structure": "a calculated one from the Alexandria database"}, "values": {"filled_shells": {"Y 4d": {"electrons_per_atom": 2.2, "centre_eV": -2.77, "lower_mark_eV": -8.1, "upper_mark_eV": -0.4}, "Cu 3d": {"electrons_per_atom": 9.7, "centre_eV": -3.69, "lower_mark_eV": -4.7, "upper_mark_eV": -2.5}, "Ge 4s": {"electrons_per_atom": 1.5, "centre_eV": -8.99, "lower_mark_eV": -11.3, "upper_mark_eV": -3.0}, "Ge 4p": {"electrons_per_atom": 3.2, "centre_eV": -3.49, "lower_mark_eV": -6.7, "upper_mark_eV": -0.8}}, "states_at_the_fermi_level_per_eV_per_atom": 0.35, "mean_states_per_eV_per_atom_in_ranges_from_the_fermi_level": {"−1.5 to 0 eV": 0.41, "−0.3 to 0 eV": 0.34, "0 to 0.3 eV": 0.3, "0 to 1.5 eV": 0.22}, "shares_at_the_fermi_level_percent": {"Ge 4p": 42, "Y 4d": 30, "Cu 3d": 16, "Ge 4s": 6, "the rest": 7}, "states_at_the_fermi_level_per_eV_per_atom_of_its_element": {"Y 4d": 0.52, "Cu 3d": 0.14, "Ge 4s": 0.05, "Ge 4p": 0.37}}, "ground_state": {"method": "r²SCAN", "program": "our DFT code", "energy_above_hull_meV_per_atom": 47, "magnetic_order": "none"}, "notes_on_the_results": {"notes": ["Within 1.5 eV of the Fermi level the density of states, per eV and atom and averaged over about 0.1 eV, is highest (0.52) at the lower end of that range. Within 1.5 eV of the Fermi level it is lowest (0.087) at +0.75 eV.", "The remaining notes are on the crystal's structure and ground state.", "The crystal lies 47 meV per atom above another structure of this formula, one from the Materials Project in space group I4/mmm."]}, "run_times": {"this_property": ["Our DFT code, r²SCAN single point with density of states (10 atoms, 324 k-points, 1,792-point k-mesh for the density of states): 14 s on 16 vCPUs (AMD EPYC)."]}}